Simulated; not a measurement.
{"formula": "GdRh2In", "space_group": "P4/mmm", "property": "Mössbauer parameters", "of": {"nucleus": "155Gd"}, "method": {"name": "r²SCAN", "program": "dft", "known_error": "In our tests its isomer shifts missed 17 measured ones by 0.02 mm/s on average, of a range of 0.7."}, "notes": ["The parameters are for atoms at rest. Velocities are for the γ ray of 86.5 keV. The coupling is eQVzz, for the ground level's tabulated quadrupole moment Q of +1270 mb (Stone, IAEA, INDC(NDS)-0833, 2021).", "The isomer shift is against a source in SmPd₃, from the density at the nucleus by a straight line that is fitted to the measured shifts of 17 sites. Thirteen of those sites are in closely related silicides, and none is in an oxide. In our tests on three metals, Vzz was 0.4 to 1.6 times the measured one.", "Spin–orbit coupling is left out, which can move the gradients at and beside Gd and In. In our tests it moved some heavy elements' by next to nothing, and Bi's in Bi₂Se₃ by over half.", "The gradients are those of the magnetic state, whose order, uneven filling of the orbitals or slight distortion can give a site a gradient or an asymmetry that the structure's symmetry forbids.", "The remaining notes are on the crystal's structure and ground state.", "r²SCAN can choose the wrong magnetic order in a metal."], "caution": "The crystal's structure or ground state is in some doubt; see the notes after the results.", "values": {"sites": {"Gd": {"isomer_shift_mm_per_s": 0.06, "quadrupole_coupling_mm_per_s": 2.81, "Vzz_1e21_V_per_m2": 6.39, "asymmetry": 0, "Vzz_axis": "along c"}}}, "structure": {"cell": {"a": 4.517, "c": 3.553}, "sites": [["Gd", "1a", 0, 0, 0], ["Rh", "2e", 0, 0.5, 0.5], ["In", "1c", 0.5, 0.5, 0]], "relaxed_in": "r²SCAN", "starting_structure": "a calculated one from the Open Quantum Materials Database"}, "ground_state": {"method": "r²SCAN", "program": "dft", "energy_above_hull_meV_per_atom": 0, "magnetic_order": "ferromagnetic", "kind_of_order_is_decided_in_this_method": false}, "notes_on_the_results": {"notes": ["No hyperfine field is given, since in our tests at Eu and Gd its contact part was 3 to 8 times the whole measured field.", "The remaining notes are on the crystal's structure and ground state.", "The magnetic order is undecided, since the lowest states are too close to rank with confidence."]}, "run_times": {"this_property": ["r²SCAN single point with electric field gradients, 2 runs (4 atoms, spin-polarised): 67 s (5,400 k-points) and 4.5 min (13,608 k-points) on 16 vCPUs (Intel Xeon)."]}}